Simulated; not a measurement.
{"formula": "La3Sn", "space_group": "Pm-3m", "property": "surface energy and work function", "of": {"face": "(1 1 0)", "termination": "half a plane of La, with LaSn at 1.78 Å beneath it as cut"}, "method": {"name": "r²SCAN on a slab", "program": "dft", "known_error": "In our r²SCAN tests on four faces of Fe and Ni, work functions were 0.25 to 1.0 eV too low, and Fe's mean surface energy matched measurement; other magnets' are untested."}, "notes": ["The slab was started in the crystal's magnetic order, and no other was tried at the face.", "The surface stress is rough: in our test on one face of a metal, it went from 0.8 to 1.9 N/m with the mesh and the thickness.", "The cut leaves half of one plane on each side, and a face that ends in a whole plane can have very different values.", "The cut breaks 16.7 La–La (3.57 Å) and 16.7 La–Sn (3.57 Å) bonds per nm², for the two new faces together.", "The slab is bare and stoichiometric. A learned potential (PET-OMat) chose its cut and starting positions, from which r²SCAN relaxed it. A reconstruction may have been missed, and no other thickness was tried.", "The values leave out spin–orbit coupling."], "caution": "Some of these results are doubtful; see the notes after them.", "structure": {"cell": {"a": 5.047}, "sites": [["La", "3c", 0, 0.5, 0.5], ["Sn", "1a", 0, 0, 0]], "relaxed_in": "r²SCAN", "starting_structure": "a calculated one from the Materials Project", "slab": {"atoms": 24, "thickness_A": 10.7, "surface_cell": {"a": 7.14, "b": 10.09, "gamma": 90.0}}}, "values": {"surface_energy_J_per_m2": 0.94, "work_function_eV": 2.8, "tensile_surface_stress_averaged_over_directions_N_per_m": 0.5, "outer_atoms_move_out_from_slab_middle_A": {"La": -0.17}}, "ground_state": {"method": "r²SCAN", "program": "dft", "energy_above_hull_meV_per_atom": 0, "magnetic_order": "ferromagnetic", "kind_of_order_is_decided_in_this_method": false}, "notes_on_the_results": {"notes": ["The final run, on a finer mesh than the relaxation's, leaves forces of up to 0.14 eV/Å, so the moves are rough.", "Another cut of this face gives 0.95 J/m², as the mean of its two sides.", "Another cut of this face gives 0.9 J/m².", "The remaining notes are on the crystal's structure and ground state.", "Learned potentials relaxed some other structures of this formula and put them higher, and DFT didn't calculate them, so one may still be lower.", "The magnetic order is undecided, since the lowest states are too close to rank with confidence. DFT often gives a metal weak moments that the real one lacks, so this one's may not be real."]}, "run_times": {"this_property": ["The learned potential PET-OMat, first guess at the structure, which DFT may not use (4 atoms): 10 s on 4 vCPUs (AMD EPYC).", "The learned potential PET-OMat, screening and relaxations of candidate slabs, 3 runs (at most 96 atoms): from 21 s (1 face) to 52 s (9 faces) on 16 vCPUs, summing to 97 s.", "r²SCAN relaxation in a fixed cell, 5 runs (spin-polarised, cell with vacuum): from 80 s (16 atoms, 36 k-points, 4 steps) to 8.1 min (24 atoms, 24 k-points, 8 steps) on 16 vCPUs (AMD EPYC), summing to 18 min.", "r²SCAN single point, 7 runs (spin-polarised): from 51 s (16 atoms, 64 k-points, cell with vacuum) to 4.7 min (24 atoms, 48 k-points, cell with vacuum) on 16 vCPUs (AMD EPYC), summing to 17 min.", "r²SCAN single point, 4 runs (4 atoms, spin-polarised): from 45 s (1,573 k-points) to 2.4 min (1,472 k-points) on 4 vCPUs (AMD EPYC), summing to 7.3 min.", "Together these used 10 vCPU-hours.", "These runs were for 5 cuts of its faces together."]}}